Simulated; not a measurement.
{"formula": "GeV4S8", "space_group": "F-43m", "property": "surface energy and band edges", "of": {"face": "(1 1 0)", "termination": "S, with half a plane of S at 0.11 Å and V at 0.38 Å beneath it as cut"}, "method": {"name": "r²SCAN on a slab", "program": "dft", "known_error": "Magnets with a gap are untested, and on ten faces of other crystals ionisation energies were on average 0.8 eV too low in r²SCAN and 0.4 eV off in HSE06, and up to 1.7 and 1.1 too low."}, "notes": ["Those differ slightly, which adds to the error of any difference between the runs, and can by itself fail a check.", "The moments are sizes, for each element's outermost atoms, however deep those lie. Each is within a sphere whose radius is about 0.4 of its atom's shortest bond, so a change in that bond at the face changes the value by that alone.", "The cut isn't flat, but goes round some atoms.", "The cut breaks 11.7 V–S (2.56 Å) bonds per nm², for the two new faces together.", "The slab's atoms weren't shaken in DFT, so any distortion that orders the orbitals at the face may have been missed. In our tests with a U on six faces whose ions have a choice of orbitals, shaking lowered two surface energies, by 12 and 23%.", "The slab is bare and stoichiometric. A learned potential (PET-OMat) chose its cut and starting positions, from which r²SCAN relaxed it, with its middle held. A reconstruction may have been missed.", "The remaining notes are on the crystal's structure and ground state.", "r²SCAN can choose the wrong magnetic order, or give one to a crystal that really has none."], "caution": "Some of these results are doubtful; see the notes after them.", "values": {"surface_energy_J_per_m2": 0.6, "ionisation_energy_eV": 5.37, "electron_affinity_eV": 5.23, "gap_at_face_eV": 0.14, "tensile_surface_stress_averaged_over_directions_N_per_m": 0.6, "outer_atoms_move_out_from_slab_middle_A": {"S": -0.12}, "moment_within_spheres_of_topmost_atoms_μB": {"V": 0.89}, "their_moment_within_spheres_in_the_crystal_μB": {"V": 1.38}}, "structure": {"cell": {"a": 9.794}, "sites": [["Ge", "4a", 0, 0, 0], ["V", "16e", 0.3925, 0.3925, 0.3925], ["S", "16e", 0.134, 0.134, 0.134], ["S", "16e", 0.626, 0.626, 0.626]], "relaxed_in": "r²SCAN", "starting_structure": "a calculated one from the Materials Project", "slab": {"atoms": 78, "thickness_A": 20.7, "surface_cell": {"a": 6.89, "b": 9.88, "gamma": 90.0}}}, "ground_state": {"method": "r²SCAN", "program": "dft", "energy_above_hull_meV_per_atom": 4, "magnetic_order": "antiferromagnetic", "kind_of_order_is_decided_in_this_method": false}, "notes_on_the_results": {"notes": ["The slab was started in the crystal's magnetic order, and no other was tried, but the spins of some V atoms near a face turned over.", "A calculation of the band edges in HSE06 failed.", "The remaining notes are on the crystal's structure and ground state.", "The magnetic order is undecided, since the states that were compared may fill their orbitals differently.", "In its magnetic order, a distortion strains the crystal by up to 0.9% and shifts atoms by up to 0.03 Å, which is averaged out in the structure that is given.", "Calculated moments can open a gap as narrow as this crystal's in one that is really a metal, as r²SCAN's do in TaSe₂, though a real gap may also be wider."]}, "run_times": {"this_property": ["The learned potential PET-OMat, first guess at the structure, which DFT may not use (26 atoms): 12 s on 4 vCPUs (AMD EPYC).", "The learned potential PET-OMat, screening and relaxations of candidate slabs, 4 runs: from 70 s (at most 96 atoms, 1 face) to 3.6 min (at most 200 atoms, 2 faces) on 16 vCPUs, summing to 8.2 min.", "r²SCAN relaxation in a fixed cell, 4 runs (spin-polarised, cell with vacuum): from 49 s (52 atoms, 16 k-points, 6 steps) to 4.3 min (78 atoms, 12 k-points, 5 steps) on 16 vCPUs (AMD EPYC), summing to 9.4 min.", "r²SCAN single point, 12 runs (spin-polarised): from 13 s (26 atoms, 75 k-points) to 4.8 min (130 atoms, 9 k-points, cell with vacuum) on 16 vCPUs (AMD EPYC), summing to 15 min.", "r²SCAN single point with band energies, 4 runs (spin-polarised): from 14 s (26 atoms, 75 k-points, bands at 1 k-point) to 8.6 min (130 atoms, 9 k-points, bands at 10 k-points, cell with vacuum) on 16 vCPUs (AMD EPYC), summing to 14 min.", "r²SCAN single point with band energies (26 atoms, 3×3×3 k-mesh, bands at 1 k-point, spin-polarised): 30 s on 4 vCPUs (AMD EPYC).", "HSE06 single point with band energies (26 atoms, 3×3×3 k-mesh, bands at 4 k-points, spin-polarised): 7.7 min on 16 vCPUs (AMD EPYC).", "HSE06 single point with band energies (26 atoms, 3×3×3 k-mesh, bands at 4 k-points, spin-polarised): 8.7 min on 32 vCPUs (AMD EPYC).", "PBEsol+U single point, 3 runs (26 atoms, 8 k-points, spin-polarised): 32 to 77 s each on 4 vCPUs (AMD EPYC), summing to 2.4 min.", "PBEsol+U search for the lowest filling of the orbitals (26 atoms, 8 k-points, spin-polarised, light settings): 8.3 min on 4 vCPUs (AMD EPYC).", "PBEsol+U single point (26 atoms, 8 k-points, spin-polarised): 25 s on 4 vCPUs (AMD EPYC).", "HSE06 single point, with its SCF unconverged (52 atoms, 9 k-points, spin-polarised, cell with vacuum): 11 min on 16 vCPUs (AMD EPYC).", "HSE06 single point (52 atoms, 9 k-points, spin-polarised, cell with vacuum): 5.8 h on 16 vCPUs (AMD EPYC).", "r²SCAN relaxation in a fixed cell, 2 runs (spin-polarised, cell with vacuum): 20 min (52 atoms, 12 k-points, 7 steps) and 3.4 h (130 atoms, 9 k-points, 5 steps) on 16 vCPUs (AMD EPYC).", "HSE06 single point, unfinished (52 atoms, 6 k-points, spin-polarised, cell with vacuum): 5.0 h on 16 vCPUs (AMD EPYC).", "HSE06 single point, out of memory (78 atoms, 4 k-points, spin-polarised, cell with vacuum): 14 s on 32 vCPUs (AMD EPYC).", "Together these used 257 vCPU-hours.", "These runs were for 3 cuts of its faces together."]}}